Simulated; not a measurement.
{"series": "Permittivity and gap: rutile TiO₂ with 1 Ge for Ti in 8 formula units, as a (110) film clamped to the lattice of an electrode", "what_changes": "the electrode", "about": "These values are gathered from the members' own records, and the series may have further members that aren't given here. A pair of members is compared in the methods that have both. The methods disagree on it if two put it in opposite orders, each by more than any stated margin, and it's otherwise too close to tell if one is within that margin. Signs are counted likewise. A percentage is null where the mean size is within the margin. Agreement between methods doesn't show that they're right.", "quantities": [{"quantity": "1000 over the static permittivity normal to the film", "methods_and_checks": ["DFT in VASP at 0 K, in small ordered cells, from structures that the learned potential PET-MAD proposed. Each functional has its own relaxations. A ferroelectric cell's permittivity is that of one frozen domain. So a dopant or strain that makes it more polar can lower it here, and yet raise it at room temperature, by bringing the Curie point nearer. No such permittivity has a check against measurements. Of the checks against measurements that bear on such cells, r²SCAN+rVV10 passed 1 and missed 4, as the members' records say. It missed the check of changes with doping and alloying. A doped cell is one arrangement in one shape of cell, either of which can decide the sign of a change. Undoped rutile TiO₂ is much too soft here. Its permittivity in r²SCAN+rVV10 is about 270 along a and 440 along c, against a measured 90 and 167 at room temperature, and 115 and 251 at 4 K (Samara and Peercy). So it probably turns polar too readily with strain or dopants. In PBEsol even the stress-free crystal distorts, by its vibration at (½, ½, ¼), which the real one doesn't."], "members": [{"member": "IrO₂", "note": "By formal charges, its ions' shifts give a polarisation in µC/cm² of 27.6 in r²SCAN+rVV10, 31.5 in PBEsol and 28.2 in the LDA. Its own record lists a doubt.", "r²SCAN+rVV10": 8.0, "PBEsol": 9.1, "LDA": 9.3}, {"member": "MoO₂", "note": "By formal charges, its ions' shifts give a polarisation in µC/cm² of 0.8 in r²SCAN+rVV10, 1.3 in PBEsol and 1.5 in the LDA. Its own record lists a doubt.", "r²SCAN+rVV10": 17.0, "PBEsol": 14.0, "LDA": 18.3}, {"member": "RuO₂", "note": "By formal charges, its ions' shifts give a polarisation in µC/cm² of 8.4 in r²SCAN+rVV10, 9.4 in PBEsol and 7.4 in the LDA. Its own record lists a doubt.", "r²SCAN+rVV10": 4.9, "PBEsol": 5.6, "LDA": 5.1}, {"member": "SnO₂", "note": "By formal charges, its ions' shifts give a polarisation in µC/cm² of 20.7 in r²SCAN+rVV10, 21.7 in PBEsol and 27.8 in the LDA. Its own record lists a doubt.", "r²SCAN+rVV10": 15.0, "PBEsol": 16.1, "LDA": 18.1}], "agreement": {"margin": 0.4, "all methods": {"on_each_member's_sign": {"agree": 4, "disagree": 0}, "on_each_pair's_order": {"agree": 5, "disagree": 1}}, "PBEsol against r²SCAN+rVV10": {"on_each_member's_sign": {"agree": 4, "disagree": 0}, "on_each_pair's_order": {"agree": 5, "disagree": 1}, "mean_difference": -0.025, "mean_absolute_difference_as_percent_of_the_mean_size": 13.1, "mean_absolute_difference_in_changes_between_members_as_percent_of_their_mean_size": 29.3}, "LDA against r²SCAN+rVV10": {"on_each_member's_sign": {"agree": 4, "disagree": 0}, "on_each_pair's_order": {"agree": 5, "disagree": 0, "too_close_to_tell": 1}, "mean_difference": 1.48, "mean_absolute_difference_as_percent_of_the_mean_size": 13.1, "mean_absolute_difference_in_changes_between_members_as_percent_of_their_mean_size": 20.1}}}, {"quantity": "1000 over the mean static permittivity", "methods_and_checks": ["DFT in VASP at 0 K, in small ordered cells, from structures that the learned potential PET-MAD proposed. Each functional has its own relaxations. A ferroelectric cell's permittivity is that of one frozen domain. So a dopant or strain that makes it more polar can lower it here, and yet raise it at room temperature, by bringing the Curie point nearer. No such permittivity has a check against measurements. Of the checks against measurements that bear on such cells, r²SCAN+rVV10 passed 1 and missed 4, as the members' records say. It missed the check of changes with doping and alloying. A doped cell is one arrangement in one shape of cell, either of which can decide the sign of a change. Undoped rutile TiO₂ is much too soft here. Its permittivity in r²SCAN+rVV10 is about 270 along a and 440 along c, against a measured 90 and 167 at room temperature, and 115 and 251 at 4 K (Samara and Peercy). So it probably turns polar too readily with strain or dopants. In PBEsol even the stress-free crystal distorts, by its vibration at (½, ½, ¼), which the real one doesn't."], "members": [{"member": "IrO₂", "note": "By formal charges, its ions' shifts give a polarisation in µC/cm² of 27.6 in r²SCAN+rVV10, 31.5 in PBEsol and 28.2 in the LDA. Its own record lists a doubt.", "r²SCAN+rVV10": 6.9, "PBEsol": 8.2, "LDA": 7.7}, {"member": "MoO₂", "note": "By formal charges, its ions' shifts give a polarisation in µC/cm² of 0.8 in r²SCAN+rVV10, 1.3 in PBEsol and 1.5 in the LDA. Its own record lists a doubt.", "r²SCAN+rVV10": 18.0, "PBEsol": 15.7, "LDA": 17.7}, {"member": "RuO₂", "note": "By formal charges, its ions' shifts give a polarisation in µC/cm² of 8.4 in r²SCAN+rVV10, 9.4 in PBEsol and 7.4 in the LDA. Its own record lists a doubt.", "r²SCAN+rVV10": 4.0, "PBEsol": 3.9, "LDA": 3.8}, {"member": "SnO₂", "note": "By formal charges, its ions' shifts give a polarisation in µC/cm² of 20.7 in r²SCAN+rVV10, 21.7 in PBEsol and 27.8 in the LDA. Its own record lists a doubt.", "r²SCAN+rVV10": 10.5, "PBEsol": 11.0, "LDA": 7.9}], "agreement": {"margin": 0.4, "all methods": {"on_each_member's_sign": {"agree": 4, "disagree": 0}, "on_each_pair's_order": {"agree": 5, "disagree": 0, "too_close_to_tell": 1}}, "PBEsol against r²SCAN+rVV10": {"on_each_member's_sign": {"agree": 4, "disagree": 0}, "on_each_pair's_order": {"agree": 6, "disagree": 0}, "mean_difference": -0.15, "mean_absolute_difference_as_percent_of_the_mean_size": 10.7, "mean_absolute_difference_in_changes_between_members_as_percent_of_their_mean_size": 25.0}, "LDA against r²SCAN+rVV10": {"on_each_member's_sign": {"agree": 4, "disagree": 0}, "on_each_pair's_order": {"agree": 5, "disagree": 0, "too_close_to_tell": 1}, "mean_difference": -0.575, "mean_absolute_difference_as_percent_of_the_mean_size": 9.9, "mean_absolute_difference_in_changes_between_members_as_percent_of_their_mean_size": 22.6}}}, {"quantity": "the permittivity between fields of ±1 MV/cm normal to the film", "methods_and_checks": ["DFT in VASP at 0 K, in small ordered cells, from structures that the learned potential PET-MAD proposed. Each functional has its own relaxations. Of the checks against measurements that bear on such cells, r²SCAN+rVV10 passed none and missed 1, as the members' records say. A doped cell is one arrangement in one shape of cell, either of which can decide the sign of a change."], "members": [{"member": "IrO₂", "note": "The field switches it in r²SCAN+rVV10 and the LDA. Its own record lists a doubt.", "r²SCAN+rVV10": 220.0, "PBEsol": 113.0, "LDA": 172.0}, {"member": "MoO₂", "note": "Its own record lists a doubt.", "r²SCAN+rVV10": 58.2, "PBEsol": 70.0, "LDA": 54.1}, {"member": "RuO₂", "note": "The field switches it in PBEsol. Its own record lists a doubt.", "r²SCAN+rVV10": 143.0, "PBEsol": 144.0, "LDA": 131.0}, {"member": "SnO₂", "note": "Its own record lists a doubt.", "r²SCAN+rVV10": 68.2, "PBEsol": 64.0, "LDA": 56.9}], "agreement": {"margin": 3.9, "all methods": {"on_each_member's_sign": {"agree": 4, "disagree": 0}, "on_each_pair's_order": {"agree": 4, "disagree": 2}}, "PBEsol against r²SCAN+rVV10": {"on_each_member's_sign": {"agree": 4, "disagree": 0}, "on_each_pair's_order": {"agree": 4, "disagree": 2}, "mean_difference": -24.6, "mean_absolute_difference_as_percent_of_the_mean_size": 25.3, "mean_absolute_difference_in_changes_between_members_as_percent_of_their_mean_size": 64.5}, "LDA against r²SCAN+rVV10": {"on_each_member's_sign": {"agree": 4, "disagree": 0}, "on_each_pair's_order": {"agree": 5, "disagree": 0, "too_close_to_tell": 1}, "mean_difference": -18.9, "mean_absolute_difference_as_percent_of_the_mean_size": 15.4, "mean_absolute_difference_in_changes_between_members_as_percent_of_their_mean_size": 23.6}}}, {"quantity": "the gap, in eV", "methods_and_checks": ["DFT in VASP at 0 K, in small ordered cells, from structures that the learned potential PET-MAD proposed. Each functional has its own relaxations, but for the hybrids and any G₀W₀, which are on the r²SCAN+rVV10 structures. Of the checks against measurements that bear on such cells, HSE06 passed 1 and missed none, as the members' records say. A doped cell is one arrangement in one shape of cell, either of which can decide the sign of a change."], "members": [{"member": "IrO₂", "note": "Its own record lists a doubt.", "r²SCAN+rVV10": 2.29, "PBEsol": 1.93, "LDA": 1.9, "HSE06": 3.54, "dielectric-dependent hybrid": 3.2}, {"member": "MoO₂", "note": "Its own record lists a doubt.", "r²SCAN+rVV10": 2.49, "PBEsol": 2.07, "LDA": 2.02, "HSE06": 3.71, "dielectric-dependent hybrid": 3.51}, {"member": "RuO₂", "note": "Its own record lists a doubt.", "r²SCAN+rVV10": 2.27, "PBEsol": 1.91, "LDA": 1.87, "HSE06": 3.53, "dielectric-dependent hybrid": 3.17}, {"member": "SnO₂", "note": "Its own record lists a doubt.", "r²SCAN+rVV10": 2.25, "PBEsol": 1.93, "LDA": 1.88, "HSE06": 3.49, "dielectric-dependent hybrid": 3.26}], "agreement": {"margin": 0.02, "all methods": {"on_each_member's_sign": {"agree": 4, "disagree": 0}, "on_each_pair's_order": {"agree": 3, "disagree": 2, "too_close_to_tell": 1}}, "PBEsol against r²SCAN+rVV10": {"on_each_member's_sign": {"agree": 4, "disagree": 0}, "on_each_pair's_order": {"agree": 3, "disagree": 0, "too_close_to_tell": 3}, "mean_difference": -0.365, "mean_absolute_difference_as_percent_of_the_mean_size": 15.7, "mean_absolute_difference_in_changes_between_members_as_percent_of_their_mean_size": 40.5}, "LDA against r²SCAN+rVV10": {"on_each_member's_sign": {"agree": 4, "disagree": 0}, "on_each_pair's_order": {"agree": 3, "disagree": 0, "too_close_to_tell": 3}, "mean_difference": -0.408, "mean_absolute_difference_as_percent_of_the_mean_size": 17.5, "mean_absolute_difference_in_changes_between_members_as_percent_of_their_mean_size": 41.9}, "HSE06 against r²SCAN+rVV10": {"on_each_member's_sign": {"agree": 4, "disagree": 0}, "on_each_pair's_order": {"agree": 4, "disagree": 0, "too_close_to_tell": 2}, "mean_difference": 1.24, "mean_absolute_difference_as_percent_of_the_mean_size": 53.4, "mean_absolute_difference_in_changes_between_members_as_percent_of_their_mean_size": 17.6}, "dielectric-dependent hybrid against r²SCAN+rVV10": {"on_each_member's_sign": {"agree": 4, "disagree": 0}, "on_each_pair's_order": {"agree": 3, "disagree": 1, "too_close_to_tell": 2}, "mean_difference": 0.96, "mean_absolute_difference_as_percent_of_the_mean_size": 41.3, "mean_absolute_difference_in_changes_between_members_as_percent_of_their_mean_size": 62.2}}}]}